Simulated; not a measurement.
{"formula": "Au3InGaSb", "space_group": "P2_1/m", "property": "electric field gradients and quadrupole couplings", "method": {"name": "r²SCAN", "program": "dft", "known_error": "These runs use's own PAW data, which differ from the ground state's."}, "notes": ["The gradients are for atoms at rest. Vzz is the tensor's principal value of largest size. A coupling is the size of eQVzz/h, for the isotope's tabulated quadrupole moment Q (Stone, IAEA, INDC(NDS)-0833, 2021). A site's number counts its element's sites in the structure's order.", "Spin–orbit coupling is left out, which can move the gradients at and beside Au, In and Sb. In our tests it moved some heavy elements' by next to nothing, and Bi's in Bi₂Se₃ by over half."], "caution": "Some of these results are doubtful; see the notes after them.", "structure": {"cell": {"a": 7.828, "b": 3.892, "c": 8.144, "beta": 94.62}, "sites": [["Au", "2e", 0.1006, 0.25, 0.2071], ["Au", "2e", 0.3824, 0.25, 0.9306], ["Au", "2e", 0.7361, 0.25, 0.5519], ["In", "2e", 0.4714, 0.25, 0.297], ["Ga", "2e", 0.8287, 0.25, 0.9965], ["Sb", "2e", 0.1368, 0.25, 0.6634]], "relaxed_in": "r²SCAN", "starting_structure": "a calculated one from the Alexandria database"}, "values": {"sites": {"Au1": {"Vzz_1e21_V_per_m2": -4.08, "asymmetry": 0.87, "Vzz_axis": "towards a neighbouring In", "isotope": "197Au", "quadrupole_coupling_size_MHz": 54.0, "highest_NQR_line_MHz": 30.2}, "Au2": {"Vzz_1e21_V_per_m2": 11.9, "asymmetry": 0.96, "Vzz_axis": "at 53° to its shortest bond (to Ga)", "isotope": "197Au", "quadrupole_coupling_size_MHz": 157, "highest_NQR_line_MHz": 89.6}, "Au3": {"Vzz_1e21_V_per_m2": 5.51, "asymmetry": 0.74, "Vzz_axis": "at 25° to its shortest bond (to In)", "isotope": "197Au", "quadrupole_coupling_size_MHz": 72.9, "highest_NQR_line_MHz": 39.7}, "In": {"Vzz_1e21_V_per_m2": 4.14, "asymmetry": 0.3, "isotope": "115In", "quadrupole_coupling_size_MHz": 77.2, "highest_NQR_line_MHz": 12.8}, "Ga": {"Vzz_1e21_V_per_m2": -3.65, "asymmetry": 0.33, "isotope": "69Ga", "quadrupole_coupling_size_MHz": 15.1, "highest_NQR_line_MHz": 7.68}, "Sb": {"Vzz_1e21_V_per_m2": 3.49, "asymmetry": 0.2, "isotope": "121Sb", "quadrupole_coupling_size_MHz": 45.8, "highest_NQR_line_MHz": 13.6}}}, "ground_state": {"method": "r²SCAN", "program": "dft", "energy_above_hull_meV_per_atom": 57, "magnetic_order": "none"}, "notes_on_the_results": {"notes": ["At Au1, a coarser mesh of k-points changes the gradient by 9%.", "At Au3, a coarser mesh of k-points changes the gradient by 10%.", "By Löwdin's projections in the DFT code, Au1's d orbitals hold 9.60 electrons, and dxy + dx²−y² − (dxz + dyz)/2 − dz² is +0.01, with z along the axis of Vzz; Au2's d orbitals hold 9.61 electrons, and dxy + dx²−y² − (dxz + dyz)/2 − dz² is −0.02, with z along the axis of Vzz; Au3's d orbitals hold 9.65 electrons, and dxy + dx²−y² − (dxz + dyz)/2 − dz² is −0.02, with z along the axis of Vzz. These counts move charge from anions to cations, so they compare only between sites with like neighbours, and to about 0.03 electron. A positive imbalance makes Vzz more positive, but uneven p orbitals, which aren't counted, often outweigh it.", "The gradient at Au1, Au2 and Au3 is less sure than the known error says. Those of linear gold(I) were 11 to 38% too small, and those of square-planar gold(III) up to 1.9 mm/s off, most of all where the measured one is near zero.", "At In, Ga and Sb, a coarser mesh of k-points may change the gradient by up to a quarter, or by 0.04 × 10²¹ V/m² where it is small.", "Where the asymmetry is near 1, Vzz's sign and axis say little."]}, "run_times": {"this_property": ["r²SCAN single point with electric field gradients (12 atoms, 784 k-points): 60 s on 16 vCPUs (Intel Xeon).", "r²SCAN single point with electric field gradients on a coarser k-mesh as a check (12 atoms, 378 k-points): 73 s on 4 vCPUs (Intel Xeon).", "r²SCAN single point (12 atoms, 378 k-points): 26 s on 16 vCPUs (AMD EPYC).", "Together these used 28 vCPU-minutes."]}}